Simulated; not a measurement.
{"formula": "Ba4TiN4", "space_group": "P-1", "property": "spin–orbit splittings at the band edges", "method": {"name": "r²SCAN with spin–orbit coupling", "program": "dft", "known_error": "In our tests on 11 semiconductors with no atom heavier than tellurium, r²SCAN's split-off energies were typically 5% under the measured ones (in Carrier and Wei, arXiv:cond-mat/0403409), while its gaps are usually too narrow, and its spin splittings have had only one test against measurement (Sakano et al., arXiv:1205.3005)."}, "notes": ["The bands, and so the gap, were made self-consistent with spin–orbit coupling, with no atom moved.", "The crystal has an inversion, which with time reversal keeps every level twofold, so no band's spins are split.", "Coordinates of k are in the reciprocal axes of the conventional cell.", "The remaining notes are on the crystal's structure and ground state.", "The gap in r²SCAN is typically 20 to 30% too narrow, by our tests."], "values": {"r²SCAN_gap_without_the_coupling_eV": 1.13, "r²SCAN_gap_with_the_coupling_eV": 1.13, "valence_top_at": "zone-boundary point k = (0.5, 0.5, 0)", "conduction_bottom_at": "near k = (0.56, 0.43, 0.24)", "valence_spin_splitting_meV": 0, "valence_spin_splitting_coefficient_α_eV_Å": 0, "conduction_spin_splitting_meV": 0, "conduction_spin_splitting_coefficient_α_eV_Å": 0}, "structure": {"cell": {"a": 6.716, "b": 6.79, "c": 9.646, "alpha": 72.2, "beta": 79.42, "gamma": 66}, "sites": [["Ba", "2i", 0.2114, 0.005, 0.0617], ["Ba", "2i", 0.2471, 0.7304, 0.4604], ["Ba", "2i", 0.2697, 0.0766, 0.6542], ["Ba", "2i", 0.2914, 0.5245, 0.8797], ["Ti", "2i", 0.2312, 0.3381, 0.2562], ["N", "2i", 0.035, 0.1746, 0.3177], ["N", "2i", 0.0755, 0.6388, 0.1373], ["N", "2i", 0.4004, 0.3141, 0.4113], ["N", "2i", 0.4591, 0.1807, 0.1267]], "relaxed_in": "r²SCAN", "starting_structure": "a calculated one from the Materials Project"}, "ground_state": {"method": "r²SCAN", "program": "dft", "energy_above_hull_meV_per_atom": 44, "magnetic_order": "none"}, "notes_on_the_results": {"notes": ["Without the coupling, neither edge is a threefold level that lies clear of the other bands, so no split-off energy is given."]}, "run_times": {"this_property": ["r²SCAN+SOC single point with band energies (18 atoms, 24 k-points, with a search for the band edges over many further k-points): 25 s on 16 vCPUs (AMD EPYC)."]}}